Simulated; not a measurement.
{"formula": "LuTaO4", "space_group": "I4_1/a", "property": "doping limits", "method": {"name": "r²SCAN supercells of the charged native defects, at one k-point, corrected for their size, and set against HSE06's band edges", "program": "VASP 6.6.1, with our DFT code for the band edges and the permittivity, and pydefect 0.10.1 for the correction", "known_error": "Where two crystals' limits differed by 0.75 eV or more, the one with the lower value had reached the higher measured carrier density in 26 of 26 p-type pairs, mostly against three oxides, and 36 of 47 n-type ones, and in wide gaps the limits can be too hopeful by 0.7 eV or more."}, "notes": ["The limits are from vacancies of Lu, Ta and O; the vacancy of a whole TaO₄ ion; interstitial Lu, Ta and O; the antisites O on Lu, O on Ta, Lu on O, Ta on O, Ta on Lu and Lu on Ta. Net charges are in brackets, with any spin. With its electrons paired, each is taken at its usual charges, or, if it has none, at growing charges of both signs, up to one that is too great for it, and beyond 4 only as far as its ions' full charges lead. Unpaired electrons are tried where one of those states has a level for them. A listed state needn't be the defect's stable one anywhere in the gap, and at a high charge may include carriers that the host traps beside it. No molecular ion was calculated as an interstitial. The supercell has 60 atoms, and its images lie 9.7 Å apart. There, at one mean-value k-point, away from Γ, VASP relaxed 81 defect structures with PBEsol, and then, with r²SCAN, each defect's best at each charge that it held. A relaxation stops, often at its first step in the second functional, once it is predicted to gain under 4 meV more in the first or 8 meV in the second, and that gain is counted. One that runs out of steps may have up to 50 meV left. The size correction (after Kumagai and Oba) uses a static permittivity of 16 to 25 by axis.", "A limit is the Fermi level at which the first of these native defects costs nothing, and says nothing of whether a dopant dissolves or is shallow.", "The remaining notes are on the crystal's structure and ground state.", "In a wide-gap oxide of Ti, V, Nb, Ta, Mo or W, the gap in r²SCAN is typically 0 to 15% below the measured edge of absorption, by our tests."], "values": {"host_band_gap_eV": 6.01, "p_type_limit_above_valence_band_eV": null, "n_type_limit_below_conduction_band_eV": null, "growth_for_these_limits": "the best for each doping"}, "structure": {"origin_choice": 2, "cell": {"a": 5.134, "c": 10.794}, "sites": [["Lu", "4a", 0, 0.25, 0.125], ["Ta", "4b", 0, 0.25, 0.625], ["O", "16f", 0.1848, 0.0007, 0.2834]], "relaxed_in": "r²SCAN", "starting_structure": "a guess, made by putting other elements into another crystal's structure, and relaxing or resizing it with learned potentials"}, "ground_state": {"method": "r²SCAN", "program": "our DFT code", "energy_above_hull_meV_per_atom": 14, "magnetic_order": "none"}, "notes_on_the_results": {"notes": ["Aligned by the mean electrostatic potential, HSE06's valence-band top lies 0.73 eV below r²SCAN's, and its conduction-band bottom 0.43 eV above r²SCAN's, whose gap is 4.85 eV with the supercell's settings. These values leave out spin–orbit coupling, which narrows the ground state's gap by 0.05 eV. HSE06 can make a gap this wide too narrow, and both limits too hopeful. In our tests the limits were up to 0.7 eV too hopeful in main-group oxides and nitrides, and the gaps fell shortest in salts, while those of titanates and a tantalate were about right. The chemical potentials are bounded by the crystal's competing phases, calculated in our DFT code with r²SCAN at 0 K, and by O₂ at 1000 K and 1 bar, with free energies from CODATA and the NIST-JANAF tables. Any lower form of its own formula is ignored.", "p-type limit: not settled, since the whole cell rearranged around one form of interstitial Ta (5+), which might pin first. The structures that did settle put it at 1.53 eV or more, counted from the valence-band top into the gap. With the Fermi level at that value, Ta on Lu (2+) costs nothing. This is with chemical potentials, counted from the elements at 0 K, of −7.99 eV for Lu, −8.67 eV for Ta and −1.10 eV for O, in equilibrium with O₂ gas at 1000 K and 1 bar and solid Lu₃TaO₇ (structure by analogy). The limit depends on how stable solid Lu₃TaO₇ really is, for which only a predicted structure was used.", "In that growth, with the Fermi level at the valence-band top, the formation energies, in the order in which the donors would pin it, are −3.05 eV for Ta on Lu (2+), −4.54 eV for the TaO₄ vacancy (3+), −2.35 eV for the O vacancy (2+), −5.48 eV for interstitial Ta (5+), −3.62 eV for Ta on O (7+), −1.84 eV for interstitial Ta (4+, spin 1/2), −1.88 eV for Ta on O (6+, spin 1/2), −0.89 eV for interstitial Lu (3+), 0.40 eV for Ta on O (5+), 0.34 eV for Lu on O (4+, spin 1/2), 3.04 eV for Ta on O (4+, spin 1/2), 1.20 eV for the O vacancy (+, spin 1/2), 3.77 eV for Lu on O (3+), 1.40 eV for Ta on Lu (+, spin 1/2), 3.29 eV for interstitial Lu (2+, spin 1/2), 6.27 eV for Ta on O (3+), 7.94 eV for Lu on O (2+, spin 1/2), 10.21 eV for Ta on O (2+, spin 1/2), 6.49 eV for O on Ta (+, spin 1), 7.09 eV for O on Lu (+), 12.53 eV for Lu on O (+, spin 1) and 14.05 eV for Ta on O (+). For interstitial Ta (6+), O on Lu (2+) and Lu on O (5+) there is only a rough estimate from PBEsol, by which each would pin the Fermi level later. Ta on Lu (2+) has 8 O at 2.01 to 2.28 Å, where Lu had 8 O at 2.29 to 2.34 Å.", "n-type limit: not settled, since the atoms didn't settle around one form of O on Lu (5−), which might pin first. The structures that did settle put it at 1.12 eV or more, counted from the conduction-band bottom into the gap. With the Fermi level at that value, the Lu vacancy (3−) and Lu on Ta (2−) cost nothing. This is with chemical potentials, counted from the elements at 0 K, of −3.63 eV for Lu, 0.00 eV for Ta and −4.36 eV for O, in equilibrium with elemental Ta.", "In that growth, with the Fermi level at the conduction-band bottom, the formation energies, in the order in which the acceptors would pin it, are −3.36 eV for the Lu vacancy (3−), −2.24 eV for Lu on Ta (2−), −4.37 eV for the Ta vacancy (5−), −4.07 eV for O on Lu (5−), −1.05 eV for interstitial O (2−), −0.33 eV for O on Lu (4−, spin 1/2), −0.25 eV for the Ta vacancy (4−, spin 1/2), 1.94 eV for O on Ta (5−), 3.10 eV for Ta on O (4−, spin 1/2), 2.68 eV for O on Lu (3−), 4.76 eV for O on Ta (4−, spin 1/2), 3.60 eV for Ta on O (3−), 4.41 eV for Ta on O (2−, spin 1/2), 6.71 eV for Lu on O (3−), 7.58 eV for O on Ta (3−), 2.58 eV for interstitial O (−, spin 1/2), 6.61 eV for O on Lu (2−, spin 1/2), 7.42 eV for Lu on O (2−, spin 1/2), 5.42 eV for Ta on O (−), 10.98 eV for O on Ta (2−, spin 1/2), 8.57 eV for Lu on O (−, spin 1), 11.10 eV for O on Lu (−) and 15.29 eV for O on Ta (−, spin 1). For a lower form of O on Ta (5−) and O on Ta (7−) there is only a rough estimate from PBEsol, by which each would pin the Fermi level later. Around the Lu vacancy (3−), its 8 nearest O (at first 2.29 to 2.34 Å away) move about 0.2 Å outwards.", "O on Lu (3+), O on Ta (3+) and O on Ta (2+) are left out, since each doesn't hold that charge here, and takes electrons from the valence band or from distant atoms. O on Lu (6−) is left out, since it doesn't hold that charge here, and gives electrons to the conduction band or to distant atoms. Whether a defect holds a charge was tested only in PBEsol or r²SCAN, so a state that is left out might be held with the Fermi level between r²SCAN's band edge and HSE06's.", "The remaining notes are on the crystal's structure and ground state.", "The crystal lies 14 meV per atom above another structure of this formula, one from the Materials Project in space group P2/c."]}, "run_times": {"this_property": ["Our DFT code, r²SCAN single point (12 atoms, 75 k-points): 9 s on 4 vCPUs (Intel Xeon).", "Our DFT code, HSE06 single point with band energies (12 atoms, 32 k-points, bands at 2 k-points): 15 s on 16 vCPUs (AMD EPYC).", "Our DFT code, r²SCAN single point with band energies (12 atoms, 128 k-points, bands at 4 k-points): 12 s on 4 vCPUs (Intel Xeon).", "Our DFT code, r²SCAN DFPT Γ-point phonons, permittivity and Born charges with their ground state (12 atoms, 75 k-points, further k-points of its own for the field's response): 17 s on 16 vCPUs (AMD EPYC).", "pydefect, finite-size charge corrections, 131 runs: 1 to 3 s each on 4 vCPUs, summing to 4.9 min.", "Its runs, timed or not, include those on the perfect crystal, and any on an element, but not those behind its hull of competing phases."]}}